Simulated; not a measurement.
{"formula": "Ca2SnVO6", "space_group": "P2_1/c", "property": "magnetic ground state among collinear orders", "method": {"name": "r²SCAN+U (U = 1 eV on V)", "program": "dft", "known_error": "On oxides and halides with a U in our tests, it told rightly whether a magnet has a net moment or is an antiferromagnet in 158 of 184, missed measured ordered moments by 0.3 μB on average, and gave an order to 10 of 11 that really have none. Its competing phases and elements may have used one too. Put on one zero, their energies agreed within 0.13 meV per atom in nine of ten, but about one magnetic run in fifty ended in another state."}, "notes": ["The moments are spins alone, and a site's is that within a sphere whose radius is about 0.4 of its atom's shortest bond.", "A label such as O2 counts that element's sites, in the structure's order.", "The values with spin–orbit coupling rest on a further run, with no atom moved and the spins started along c. All the others leave it out.", "A U can give moments to a compound with one d electron that really has none, as it does the metal SrVO₃, and VO₂, whose ions really pair."], "caution": "Some of these results are doubtful; see the notes after them.", "values": {"magnetic_order": "ferromagnetic", "kind_of_order_is_decided_in_this_method": true, "net_moment_μB_per_formula_unit": 1.0, "magnetisation_T": 0.1, "site_moments_μB": {"V": 0.8, "O2": -0.03}, "with_spin_orbit": {"sizes_of_spin_moments_μB": {"V": 0.8}, "net_spin_moment_μB_per_formula_unit": 1.0}, "without_it_on_the_same_k_points": {"sizes_of_spin_moments_μB": {"V": 0.8}, "net_spin_moment_μB_per_formula_unit": 1.0}, "list_of_orders": [{"order": "parallel spins", "energy_meV_per_magnetic_atom": 0}, {"order": "spins opposed in half of the V–V pairs at 5.38 Å, 1/4 at 5.46 Å and half at 5.55 Å", "energy_meV_per_magnetic_atom": 1.1}, {"order": "spins opposed in all of the V–V pairs at 5.38 Å, none at 5.46 Å and none at 5.55 Å", "energy_meV_per_magnetic_atom": 1.1}, {"order": "spins opposed in none of the V–V pairs at 5.38 Å, half at 5.46 Å and none at 5.55 Å", "energy_meV_per_magnetic_atom": 1.3}]}, "structure": {"cell": {"a": 5.383, "b": 5.553, "c": 9.403, "beta": 124.38}, "sites": [["Ca", "4e", 0.262, 0.0508, 0.7504], ["Sn", "2a", 0, 0, 0], ["V", "2d", 0.5, 0, 0.5], ["O", "4e", 0.1638, 0.0303, 0.255], ["O", "4e", 0.2622, 0.6936, 0.0438], ["O", "4e", 0.3528, 0.2092, 0.0506]], "relaxed_in": "r²SCAN+U (U = 1 eV on V)", "starting_structure": "a calculated one from the Alexandria database"}, "ground_state": {"method": "r²SCAN+U", "program": "dft", "energy_above_hull_meV_per_atom": 28}, "notes_on_the_results": {"notes": ["By their coarse meshes of k-points, the list's energies can be several meV off.", "This is the lowest state found from ten collinear starts. The list's distances and energies, per V, are from rougher runs with fewer k-points, on the structure relaxed from parallel spins. With the full k-points, and relaxed only where that promised a gain, the best other state lies 1.1 meV per V higher. The list leaves out further states, from +1.6 up.", "The electrons with a U may settle in several states, and this is the lowest that a search found in this cell."]}}